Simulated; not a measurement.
{"formula": "Sn2Sb2Te5", "space_group": "P-3m1", "property": "relaxed structure and formation energy", "method": {"name": "r²SCAN+rVV10", "program": "dft", "known_error": "On layered crystals in our tests, it missed measured formation enthalpies by 0.08 eV per atom and volumes by 1.9% on average. Its competing phases and elements may have used one too. Put on one zero, their energies agreed within 0.13 meV per atom in nine of ten, but about one magnetic run in fifty ended in another state."}, "notes": ["A learned potential took the relaxation's first steps, and DFT finished it. No distortion of lower symmetry was looked for, except any that an order of spins or orbitals brings, so the crystal may be unstable against one.", "The values with spin–orbit coupling rest on a further run, with no atom moved. All the others leave it out.", "The hull is built from a list of measured and predicted phases of these elements, in the same method. Most of those were relaxed by a learned potential and then loosely by DFT, which in a few left the potential's cell as it was.", "A label such as Te1 counts that element's sites, in the structure's order.", "The formation energy is relative to grey Sn, rhombohedral Sb and trigonal Te.", "Our list of phases has no other structure of this formula, so none was compared."], "caution": "Some of these results are doubtful; see the notes after them.", "values": {"formation_energy_eV_per_atom": -0.184, "energy_above_hull_meV_per_atom": 16, "cohesive_energy_eV_per_atom": 2.97, "band_gap_eV": 0.0, "states_at_fermi_level_per_eV_per_atom": 0.07, "unenhanced_sommerfeld_coefficient_mJ_per_K2_per_mol_of_atoms": 0.17, "density_g_per_cm3": 6.33, "volume_Å3_per_atom": 32.61, "magnetic_order": "none", "formation_energy_with_spin_orbit_eV_per_atom": -0.178, "band_gap_with_spin_orbit_eV": 0.0, "states_at_fermi_level_with_spin_orbit_per_eV_per_atom": 0.03, "dimensions_of_bonding": 2, "is_polar": false, "nearest_neighbours_Å": {"Sn–Te": 2.96, "Sb–Te": 3.02}, "neighbours": {"Sn": "6 Te (3 at 2.96 and 3 at 3.40 Å)", "Sb": "6 Te (3 at 3.02 and 3 at 3.17 Å) [SbTe₆ octahedron]", "Te1": "6 Sb at 3.17 Å", "Te2": "3 Sn at 2.96 Å", "Te3": "3 Sb at 3.02 Å and 3 Sn at 3.40 Å"}, "lowest_mixture_of_other_formulas": [{"formula": "SnSb6Te10", "space_group": "R-3m", "share_of_atoms": 0.63, "formation_energy_eV_per_atom": -0.151, "structure_is_by_analogy": true}, {"formula": "SnTe", "space_group": "Fm-3m", "share_of_atoms": 0.37, "formation_energy_eV_per_atom": -0.283, "structure_is_from": "the Materials Project"}], "energy_above_that_mixture_meV_per_atom": 16}, "structure": {"cell": {"a": 4.338, "c": 18.012}, "sites": [["Sn", "2c", 0, 0, 0.3293], ["Sb", "2d", "1/3", "2/3", 0.1075], ["Te", "1a", 0, 0, 0], ["Te", "2d", "1/3", "2/3", 0.4164], ["Te", "2d", "1/3", "2/3", 0.7983]], "relaxed_in": "r²SCAN+rVV10", "before_relaxation": {"source": "a calculated one from the Alexandria database", "space_group": "P-3m1", "cell": {"a": 4.393, "c": 18.306}, "sites": [["Sn", "2c", 0, 0, 0.329], ["Sb", "2d", "1/3", "2/3", 0.1066], ["Te", "1a", 0, 0, 0], ["Te", "2d", "1/3", "2/3", 0.4155], ["Te", "2d", "1/3", "2/3", 0.8013]]}}, "notes_on_the_results": {"notes": ["The states at the Fermi level are averaged over about 0.1 eV. Its bands overlap so little that this average may be what gives it most of them, so they and the Sommerfeld coefficient are only rough.", "Through its 6 Te, Sn shares edges with 6 Sn and 3 Sb, and corners with 3 Sb. Through its 6 Te, Sb shares edges with 3 Sn and 9 Sb, and corners with 3 Sn and 3 Sb (Sb–Te–Sb 180°).", "The strongest bonds, judged by their lengths, form layers, and the shortest contact between those is Te–Te at 3.92 Å.", "The relaxed crystal is itself among the listed phases, one from Alexandria.", "No moments survive from a start with parallel spins.", "It has no gap, as the valence and conduction bands overlap, by at least 0.15 eV.", "With spin–orbit coupling it has no gap, as the valence and conduction bands overlap by at least 0.09 eV. Without it there is none, as they overlap by at least 0.15 eV. The two overlaps come from different k-points, so a change in them needn't all be the coupling's.", "Its bands, in r²SCAN+rVV10, touch or overlap only slightly, and that functional can close a real gap."]}, "run_times": {"relaxation_and_ground_state": ["The learned potential PET-MAD, first guess at the structure, which DFT may not use (9 atoms): 13 s on 4 vCPUs (AMD EPYC).", "r²SCAN+rVV10 single point, 3 runs (9 atoms): from 13 s (36 k-points, spin-polarised) to 22 s (144 k-points, spin-polarised, light settings) on 4 vCPUs (AMD EPYC), summing to 49 s.", "r²SCAN+rVV10 relaxation, 2 runs (9 atoms): 13 s (162 k-points, 7 steps) and 17 s (441 k-points, 5 steps) on 16 vCPUs (AMD EPYC).", "r²SCAN+rVV10 single point with band energies, 4 runs (9 atoms, 225 k-points): from 9 s (bands at 50 k-points) to 22 s (bands at 310 k-points) on 16 vCPUs (AMD EPYC), summing to 54 s.", "r²SCAN+rVV10 single point with density of states (9 atoms, 98 k-points, 784-point k-mesh for the density of states): 16 s on 16 vCPUs (AMD EPYC).", "r²SCAN+rVV10+SOC single point with density of states (9 atoms, 98 k-points, 784-point k-mesh for the density of states): 1.8 min on 16 vCPUs (AMD EPYC).", "r²SCAN+rVV10+SOC single point with band energies (9 atoms, 98 k-points, bands at 10 k-points): 11 s on 16 vCPUs (AMD EPYC).", "Together these used 63 vCPU-minutes."]}}